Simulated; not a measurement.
{"formula": "FeF4", "space_group": "P2_12_12_1", "property": "relaxed structure and formation energy", "method": {"name": "r²SCAN+U (U = 2.5 eV on Fe)", "program": "dft", "known_error": "On oxides and halides with a U in our tests, it missed measured formation enthalpies by 0.03 eV per atom and volumes by 1% on average. Its competing phases and elements may have used any of our builds. Put on one zero, their energies agreed within 0.13 meV per atom in nine of ten, but about one magnetic run in fifty ended in another state."}, "notes": ["The hull is built from a list of measured and predicted phases of these elements, in the same method. Most of those were relaxed by a learned potential and then loosely by DFT, which in a few left the potential's cell as it was.", "The energies of the metals with a U, and of O₂, F₂ and Cl₂, each have a shift that is fitted to measured formation enthalpies.", "In our tests on fluorides of Cr and Co, the method favoured the metal's higher valence by about 0.2 eV per metal atom, which bears on the energy above the hull.", "A label such as F1 counts that element's sites, in the structure's order.", "The formation energy is relative to Fe's fitted energy and F₂'s fitted energy.", "In our tests on five chlorides and bromides, the gap in r²SCAN with a U was up to 1.5 eV too narrow. We have tested no fluoride, whose gap may be several eV too narrow.", "r²SCAN+U can choose the wrong magnetic order, or give one to a crystal that really has none."], "caution": "Some of these results are doubtful; see the notes after them.", "structure": {"cell": {"a": 5.037, "b": 5.341, "c": 9.136}, "sites": [["Fe", "4a", 0.1577, 0.1281, 0.1305], ["F", "4a", 0.0672, 0.8835, 0.7406], ["F", "4a", 0.049, 0.4129, 0.2239], ["F", "4a", 0.1411, 0.6551, 0.4829], ["F", "4a", 0.2504, 0.1363, 0.5371]], "relaxed_in": "r²SCAN+U (U = 2.5 eV on Fe)", "before_relaxation": {"source": "a calculated one from the Open Quantum Materials Database", "space_group": "P2_12_12_1", "cell": {"a": 4.531, "b": 5.194, "c": 8.911}, "sites": [["Fe", "4a", 0.1842, 0.099, 0.1259], ["F", "4a", 0.0116, 0.9023, 0.7425], ["F", "4a", 0.0149, 0.3449, 0.245], ["F", "4a", 0.1433, 0.6238, 0.4959], ["F", "4a", 0.1707, 0.1279, 0.5062]]}}, "values": {"formation_energy_eV_per_atom": -2.071, "energy_above_hull_meV_per_atom": 39, "band_gap_eV": 1.68, "gap_is_direct": false, "least_direct_gap_eV": 1.7, "density_g_per_cm3": 3.56, "volume_Å3_per_atom": 12.29, "magnetic_order": "ferromagnetic", "kind_of_order_is_decided_in_this_method": true, "net_moment_μB_per_formula_unit": 4.0, "dimensions_of_bonding": 3, "is_polar": false, "nearest_neighbours_Å": {"Fe–F": 1.71}, "neighbours": {"Fe": "6 F at 1.71 to 2.05 Å [FeF₆ octahedron, uneven bonds]", "F1": "1 Fe at 1.71 Å", "F2": "2 Fe at 1.83 and 2.04 Å (158° apart)", "F3": "2 Fe at 1.83 and 2.05 Å (145° apart)", "F4": "1 Fe at 1.71 Å"}, "shortest_distances_of_other_pairs_Å": {"Fe–Fe": 3.7}, "lowest_mixture_of_other_formulas": [{"formula": "FeF3", "space_group": "R-3c", "share_of_atoms": 0.8, "formation_energy_eV_per_atom": -2.638, "structure_is_from": "the Materials Project"}, {"formula": "F2", "share_of_atoms": 0.2}], "energy_above_that_mixture_meV_per_atom": 39}, "notes_on_the_results": {"notes": ["DFT reaches this structure both by itself and after a learned potential has taken the relaxation's first steps. No distortion of lower symmetry was looked for, except any that an order of spins or orbitals brings, so the crystal may be unstable against one.", "The crystal's relaxation moved far from the starting structure.", "Through its 6 F, Fe shares corners with 4 Fe (Fe–F–Fe 145 to 158°).", "Another structure of this formula, one built by analogy with a form of RuF₄, in space group P2_1/c, lies 9 meV per atom below the crystal. That structure has a formation energy of −2.080 eV per atom and 12.7 Å³ per atom, and is listed with 10 atoms in its primitive cell. On its own mesh of k-points, that structure's gap is 1.9 eV in r²SCAN+U (a full calculation may find another magnetic order, and a gap that differs by about 1 eV).", "Occupations of the d shells' natural orbitals, out of 1 for each spin, with U = 2.5 eV on Fe: Fe, majority 0.99 × 3, 0.97, 0.62 and minority 0.34, 0.20 × 2, 0.16, 0.15.", "The electrons with a U may settle in several states, and this is the lowest that a search found in this cell.", "The band gap is indirect, from Γ to a point near k = (0.37, 0.01, 0). Both edges of the gap belong to the majority spin. The least direct gap within one spin lies at Γ. Here k is in the reciprocal axes of the conventional cell."]}, "run_times": {"relaxation_and_ground_state": ["The learned potential PET-OMat, first guess at the structure, which DFT may not use (20 atoms): 9 s on 4 vCPUs (Intel Xeon).", "r²SCAN+U single point, 15 runs (20 atoms): from 6 s (36 k-points, light settings) to 33 s (96 k-points, spin-polarised, light settings) on 4 vCPUs (AMD EPYC), summing to 4.7 min.", "r²SCAN+U single point, 14 runs (spin-polarised): from 11 s (40 atoms, 16 k-points, light settings) to 45 s (40 atoms, 80 k-points) on 16 vCPUs, summing to 4.4 min.", "r²SCAN+U search for the lowest filling of the orbitals, 3 runs (20 atoms, spin-polarised, light settings): from 20 s (12 k-points) to 26 s (18 k-points) on 4 vCPUs (AMD EPYC), summing to 70 s.", "r²SCAN+U relaxation, 4 runs (spin-polarised): from 11 s (20 atoms, 36 k-points, 2 steps) to 23 s (40 atoms, 24 k-points, 6 steps) on 16 vCPUs (AMD EPYC), summing to 75 s.", "r²SCAN+U single point with band energies, 2 runs (20 atoms, 160 k-points, spin-polarised): 30 s (bands at 27 k-points) and 64 s (bands at 71 k-points) on 16 vCPUs (AMD EPYC).", "Together these used 2.3 vCPU-hours."]}}